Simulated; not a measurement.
{"formula": "Mg4Pt", "space_group": "Pbam", "property": "relaxed structure and formation energy", "method": {"name": "r²SCAN", "program": "our DFT code", "known_error": "On alloys and other crystals with few anions or none in our tests, it missed measured formation enthalpies by 0.05 eV per atom and volumes by 1.5% on average. Its competing phases and elements may have used any of our builds. Put on one zero, their energies agreed within 0.13 meV per atom in nine of ten, but about one magnetic run in fifty ended in another state."}, "notes": ["A learned potential took the relaxation's first steps, and DFT finished it. No distortion of lower symmetry was looked for, except any that an order of spins or orbitals brings, so the crystal may be unstable against one.", "The values with spin–orbit coupling rest on a further run, with no atom moved. All the others leave it out. In our tests on six compounds, our DFT code and VASP differed by 0.01 eV per atom on average in the coupling's effect on the formation energy.", "The hull is built from a list of measured and predicted phases of these elements, in the same method. Most of those were relaxed by a learned potential and then loosely by DFT, which in a few left the potential's cell as it was.", "In our tests the cohesive energies of 22 transition metals missed by 0.4 eV per atom on average, and a compound carries its elements' errors in proportion.", "The states at the Fermi level are averaged over about 0.1 eV.", "A label such as Mg1 counts that element's sites, in the structure's order.", "The formation energy is relative to hcp Mg and fcc Pt.", "Our list of phases has no other structure of this formula, so none was compared."], "values": {"formation_energy_eV_per_atom": -0.402, "energy_above_hull_meV_per_atom": 93, "cohesive_energy_eV_per_atom": 2.91, "band_gap_eV": 0.0, "states_at_fermi_level_per_eV_per_atom": 0.38, "unenhanced_sommerfeld_coefficient_mJ_per_K2_per_mol_of_atoms": 0.89, "density_g_per_cm3": 4.7, "volume_Å3_per_atom": 20.66, "magnetic_order": "none", "formation_energy_with_spin_orbit_eV_per_atom": -0.389, "band_gap_with_spin_orbit_eV": 0.0, "states_at_fermi_level_with_spin_orbit_per_eV_per_atom": 0.38, "dimensions_of_bonding": 3, "is_polar": false, "nearest_neighbours_Å": {"Mg–Pt": 2.65}, "neighbours": {"Mg1": "2 Pt at 2.65 and 2.66 Å (133° apart) and 9 Mg at 2.97 to 3.20 Å", "Mg2": "2 Pt at 2.72 Å and 8 Mg at 2.86 to 3.23 Å", "Pt": "8 Mg (2 at 2.65, 2 at 2.66 and 4 at 2.72 Å) [cube]"}, "lowest_mixture_of_other_formulas": [{"formula": "Mg3Pt", "space_group": "P6_3cm", "share_of_atoms": 0.8, "formation_energy_eV_per_atom": -0.62, "structure_is_from": "the Materials Project"}, {"formula": "Mg", "share_of_atoms": 0.2}], "energy_above_that_mixture_meV_per_atom": 93}, "structure": {"cell": {"a": 5.599, "b": 7.971, "c": 4.629}, "sites": [["Mg", "4g", 0.0939, 0.3258, 0], ["Mg", "4h", 0.2322, 0.0753, 0.5], ["Pt", "2a", 0, 0, 0]], "relaxed_in": "r²SCAN", "before_relaxation": {"source": "a calculated one from the Alexandria database", "space_group": "Pbam", "cell": {"a": 5.666, "b": 7.963, "c": 4.685}, "sites": [["Mg", "4g", 0.0956, 0.3258, 0], ["Mg", "4h", 0.2327, 0.0732, 0.5], ["Pt", "2a", 0, 0, 0]]}}, "notes_on_the_results": {"notes": ["No moments survive from a start with parallel spins."]}, "run_times": {"relaxation_and_ground_state": ["The learned potential PET-MAD, first guess at the structure, which DFT may not use (10 atoms): 13 s on 4 vCPUs (AMD EPYC).", "Our DFT code, r²SCAN single point, 4 runs (10 atoms): from 8 s (180 k-points, light settings) to 20 s (420 k-points) on 4 vCPUs (Intel Xeon), summing to 58 s.", "Our DFT code, r²SCAN relaxation, 2 runs (10 atoms): 7 s (180 k-points, 6 steps) and 12 s (420 k-points, 4 steps) on 16 vCPUs.", "Our DFT code, r²SCAN single point with band energies (10 atoms, 224 k-points, bands at 206 k-points): 15 s on 16 vCPUs (Intel Xeon).", "Our DFT code, r²SCAN single point with density of states (10 atoms, 108 k-points, 864-point k-mesh for the density of states): 9 s on 16 vCPUs (Intel Xeon).", "Our DFT code, r²SCAN+SOC single point with density of states (10 atoms, 108 k-points, 864-point k-mesh for the density of states): 18 s on 16 vCPUs (AMD EPYC).", "Together these used 21 vCPU-minutes."]}}